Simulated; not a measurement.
{"formula": "FeNi", "space_group": "I4_1/amd", "property": "optical response and colour of a metal", "method": {"name": "r²SCAN", "program": "dft", "known_error": "In our tests on 21 metals, its reflectance near 633 nm missed the measured one by 4 percentage points in the median, but by 19 to 28 in copper, TiN and AuAl₂, and in an earlier test by 38 in VN."}, "notes": ["The spectrum is that of independent particles, without local fields or spin–orbit coupling. The free electrons' damping isn't calculated, but taken as 0.1 eV. The transitions between bands are smeared by 0.1 eV, and their lifetimes, which would smooth peaks and dips, are left out.", "A reflectance is a flat surface's at normal incidence, and the colour is that of its mirror reflection in daylight. They and ε are means over polarisations. The film is free-standing and has that mean ε, and the sunlight is AM1.5G. The sphere is far smaller than the wavelength, and a value for a range is a mean over photon energy.", "These are the figures of the magnetic order that is given, and can change much with that order. The plasma energy and colour can be far off if the moments are false.", "The lowest plasmon is taken as the first energy at which ε₁ rises through zero with an ε₂ under 2, or under 5 if that zero is sharp. The strongest peak of energy loss can lie far higher. Over 8 eV ε₁ often grazes zero, so the plasmon can be many eV wide, and another zero could have counted. Its energy hasn't been tested against measurement.", "The remaining notes are on the crystal's structure and ground state.", "r²SCAN puts the magnetic metals Cr, Fe and Co too low in energy beside many of their compounds, so one that has been made can seem unstable, most of all where that element is among its competing phases.", "r²SCAN can give a metal moments that are too large, or that the real one lacks, and can choose the wrong order."], "caution": "The crystal's structure or ground state is in some doubt; see the notes after the results.", "values": {"unscreened_plasma_energy_of_free_electrons_eV": 6.86, "polarisation_of_plasmon_and_onset": "none, as they are those of the mean ε", "lowest_plasmon_eV": 11.94, "interband_onset_eV": null, "reflectance_percent": {"450 nm": 58, "550 nm": 65, "633 nm": 64, "650 nm": 63}, "permittivity_at_633_nm": {"ε1": -4.9, "ε2": 30}, "interband_ε2": {"0.5 eV": 34, "0.75 eV": 34, "1 eV": 23, "1.25 eV": 19, "1.5 eV": 22, "2 eV": 30, "3 eV": 16, "5 eV": 5.8}, "plasmonic_quality_−ε1/ε2_at_633_nm": 0.16, "colour_CIELAB": {"L*": 84, "a*": 0, "b*": 5, "C*": 5}, "sunlight_absorbed_by_an_opaque_piece_percent": 33, "daylight_through_a_10_nm_film_percent": 18, "width_of_hyperbolic_range_eV": 0.0, "absorption_of_a_small_sphere_in_water_um2_per_um3": {"400 to 700 nm": 14, "700 to 1350 nm": 4.9}, "mean_interband_ε2_from_800_to_2500_nm": 26}, "structure": {"origin_choice": 2, "cell": {"a": 3.508, "c": 7.328}, "sites": [["Fe", "4a", 0, 0.75, 0.125], ["Ni", "4b", 0, 0.25, 0.375]], "relaxed_in": "r²SCAN", "starting_structure": "a calculated one from the Alexandria database"}, "ground_state": {"method": "r²SCAN", "program": "dft", "energy_above_hull_meV_per_atom": 47, "magnetic_order": "ferromagnetic"}, "notes_on_the_results": {"notes": ["The free electrons' plasma energy is 6.86 eV (6.8 across c and 6.9 along c). The mean ε₁ first rises through zero at 6.86 eV, but with an ε₂ of 3.5 that is too damped to count as a plasmon. With such a loss a zero counts only if its width is under a fifth of its energy, and this one's width is 2.68 eV. The lowest zero that is sharp, or has little loss, is the plasmon at 11.94 eV.", "Up to 8 eV, the mean ε₂ of the transitions between bands has local peaks of 37 at 0.6 eV, 29 at 1.9 eV and 5.8 at 7.3 eV. It is already over 1 at 0.3 eV, the lowest energy that is looked at, so no onset is given. A clear window, in which it stays under 1 just above the plasmon, is looked for only where the plasmon lies under 5 eV.", "The absorption of a small sphere of it in water has no strong, clear peak between 0.5 and 5 eV, but rises to 91 μm² per μm³ by 5 eV. The sphere's plasmon needs ε₁ near −3.5 and a small ε₂.", "From 1.26 eV to 1.89 eV, ε₁ is negative for one polarisation and positive for another, and that is the widest of several such stretches. But to count as hyperbolic it has to be larger in size than ε₂ in both, and no such range is 0.05 eV wide. Within that stretch it comes nearest at 1.72 eV, where ε is 3.9 + 30i across c and −11 + 22i along c.", "The remaining notes are on the crystal's structure and ground state.", "The crystal lies 47 meV per atom above another structure of this formula, a measured one (COD 9010017) in space group P4/mmm."]}, "run_times": {"this_property": ["r²SCAN single point with independent-particle optics (4 atoms, 4,800 k-points, 75 bands, k·p interpolation between the k-points, spin-polarised): 4.8 min on 4 vCPUs (Intel Xeon)."]}}